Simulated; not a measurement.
{"material": "amorphous SiO₂/largely crystalline HfO₂ with an oxide layer of 50% Al and 50% Ca", "family": "dipole layers between amorphous silica and largely crystalline hafnia", "design": {"dopant": "Ca", "codopant": "Al", "share": 50}, "added_cations_1e14_per_cm2": {"Al": 3.63, "Ca": 3.63}, "method": "Learned potentials made this structure. NEP89 quenched the two films, and PET-MAD relaxed them, and then, with every mass set to 25 u, melted the middle of the stack at 5000 K, held it at 3200 K for 4.5 ps, cooled it to 1400 K in 9 ps and then to 100 K, and relaxed it. r²SCAN at 500 eV (PAW, Γ point, dipole correction) then relaxed it for up to 12 steps, towards 0.12 eV/Å. Atoms tagged 0 stayed where the potentials put them, and those tagged 2 moved as one body. The undoped stacks' and crystalline oxides' values were calculated beforehand in the DFT code, with the same PAW files. A threshold shift is the vacuum step of a blank, which is the same stack with a layer of HfO₂, less this stack's.", "check_against_measurements": "This method missed its check: for six elements, differences between mean shifts were 0.32 V off, where 0.25 was allowed and predicting no change gives 0.44. That supports a large change's direction, and not its size. The other quantities are unchecked. Measured with Al alone, in other stacks: +40 mV for each 10¹⁴/cm² (Suarez-Segovia et al., IEEE Electron Device Letters), and +0.12 V for 0.56 nm of its oxide (Zheng et al., IEEE Transactions on Electron Devices, 2022). No measured shift was compared for Ca.", "limits": "There is no silicon channel, gate metal or fixed charge, and the layer was put at the interface by hand. The potentials have no explicit long-range electrostatics. PET-MAD's energies favour large dipoles more than r²SCAN's do, so it probably exaggerates differences between layers. The slab's free faces can set its gap. The melt's height is fixed by an assumed volume for each oxide, which the added thickness mostly repeats.", "note": "This is one small glass. Its step scatters from glass to glass by 0.6 to 1.2 V, depending on the layer, so only the mean of many is a prediction. A state's shares are as the DFT code divides it among the atoms, and another division would give other shares.", "zero_of_the_shifts": "The blank only adds HfO₂ to HfO₂, which should shift nothing, yet its vacuum step lies 0.26 ± 0.05 V from that of the stack with no layer, for an unknown cause. So the zero of these shifts is unsure by about that much, and those from the blank were mostly more negative than the measured ones.", "threshold_shift_of_all_cells_V": {"mean": -0.407, "standard_error": 0.08, "cells": 128, "mean_from_the_stack_with_no_layer": -0.143}, "r2SCAN": {"vacuum_step_hafnia_less_silica_eV": -1.395, "slab_gap_eV": 4.073, "highest_filled_state_shares": {"Si": 0.01, "O": 0.93, "Hf": 0.05, "Al": 0.0, "Ca": 0.02}, "lowest_empty_state_shares": {"Si": 0.0, "O": 0.4, "Hf": 0.6, "Al": 0.0, "Ca": 0.0}, "threshold_shift_V": -0.458, "largest_force_left_eV_per_angstrom": 0.083, "dopants": {"Al": {"effective_coordination_number": 4.17, "oxygen_bond_angstrom": 1.787, "share_of_its_oxygens_on_Si": 0.44, "share_of_its_oxygens_on_Hf": 0.62}, "Ca": {"effective_coordination_number": 4.13, "oxygen_bond_angstrom": 2.334, "share_of_its_oxygens_on_Si": 0.56, "share_of_its_oxygens_on_Hf": 0.44}}, "Si_O_Si_bridges": 41, "oxygens_on_one_Si": 14, "O_O_bonds": 0}, "structure_from_the_learned_potentials": {"cell_angstrom": [10.5, 10.5, 29.0], "elements": "Si Si Si O O O O O Si O O O O O O O O O Si O Si O O O Si O O O O O Si O Si O O Si Si O Si Si Si O O O Si O O O Si O O Si O Si Si O O O O O O O O Si O O O Si Si O Si Si Hf O O Hf Hf O Hf O O O O O O Hf O Hf O Hf Hf O O Hf Hf O O O O Hf O O Hf O O O O Hf Hf Hf O Hf O O O O O Hf O O O O O Hf O Hf Hf O Hf O O O Hf O Hf O O O O O Hf O O O O O Al Ca O O O O O Al Ca Al O O Ca Al O Ca", "tags": "101000110010010110110100101010110101100011110110011011010001100101011000122122212221121222221212122211121121112211112121112121221111222221211121111111111111111111", "positions_angstrom": [[5.117, 9.501, 10.785], [5.356, 6.507, 6.104], [5.487, 1.651, 9.476], [4.18, 5.397, 5.942], [1.628, 4.806, 5.871], [1.114, 8.47, 8.038], [4.82, 2.43, 10.665], [4.172, 1.936, 14.312], [8.049, 5.33, 6.315], [6.78, 2.412, 8.768], [0.429, 0.23, 15.288], [6.089, 2.103, 6.251], [2.906, 4.525, 8.167], [6.812, 10.23, 14.65], [0.042, 10.028, 6.239], [8.548, 2.972, 11.668], [5.937, 6.796, 15.464], [6.75, 5.894, 5.51], [2.889, 5.612, 9.364], [5.507, 9.439, 12.367], [1.043, 8.726, 6.445], [5.442, 8.083, 10.04], [2.514, 9.02, 5.886], [9.442, 9.755, 8.572], [0.37, 1.692, 9.774], [4.476, 9.098, 7.79], [3.5, 9.69, 10.654], [7.927, 3.803, 6.824], [1.983, 10.168, 12.756], [8.487, 1.21, 7.02], [9.606, 4.054, 11.052], [2.194, 4.398, 12.556], [0.017, 8.71, 9.195], [10.193, 4.827, 12.374], [3.513, 2.834, 6.23], [0.801, 4.394, 13.491], [8.794, 1.367, 11.8], [0.571, 7.324, 5.785], [4.574, 1.642, 6.603], [4.758, 7.742, 8.624], [4.856, 2.648, 15.579], [9.538, 0.989, 10.397], [5.909, 0.142, 9.982], [0.776, 2.908, 14.054], [0.358, 5.767, 6.224], [0.299, 3.238, 10.255], [1.726, 1.11, 10.507], [5.62, 6.753, 7.686], [9.351, 6.058, 8.75], [1.555, 5.861, 10.331], [8.953, 5.012, 9.931], [4.083, 9.208, 6.209], [3.809, 5.365, 10.749], [2.507, 5.758, 11.691], [9.804, 0.37, 7.443], [9.663, 7.412, 9.572], [4.896, 7.964, 5.484], [0.142, 5.61, 7.845], [4.504, 1.344, 8.208], [7.489, 0.502, 12.142], [4.135, 5.665, 17.264], [0.369, 1.413, 8.147], [4.37, 0.25, 5.785], [4.918, 5.623, 15.778], [9.456, 5.36, 5.489], [0.793, 9.165, 10.587], [3.315, 7.041, 8.79], [2.038, 10.115, 11.157], [6.94, 9.785, 13.102], [8.207, 6.273, 7.636], [3.06, 4.377, 6.543], [7.349, 2.369, 7.232], [9.979, 9.448, 16.654], [9.875, 5.211, 23.46], [6.379, 8.018, 23.515], [4.812, 9.677, 19.411], [1.129, 9.169, 23.084], [9.877, 10.461, 23.461], [8.126, 3.919, 23.088], [0.299, 3.457, 16.627], [1.127, 7.699, 21.693], [1.126, 5.175, 21.502], [2.876, 5.212, 23.455], [2.773, 1.213, 19.919], [2.421, 6.974, 12.747], [2.877, 1.336, 21.985], [9.912, 1.148, 19.903], [8.129, 9.168, 23.088], [6.374, 2.769, 23.516], [6.376, 1.332, 21.99], [1.126, 3.919, 23.083], [8.125, 2.448, 21.702], [6.271, 1.101, 19.869], [2.878, 6.585, 21.985], [8.434, 4.613, 19.499], [4.635, 10.425, 21.503], [4.655, 7.784, 18.51], [2.878, 8.022, 23.511], [4.632, 5.176, 21.504], [4.627, 3.919, 23.086], [2.844, 6.172, 19.812], [0.919, 0.775, 17.848], [8.155, 7.593, 18.866], [8.128, 7.698, 21.699], [8.355, 8.062, 16.952], [8.512, 5.65, 14.796], [8.126, 5.172, 21.505], [2.71, 7.592, 17.801], [7.942, 7.384, 15.025], [2.009, 4.398, 16.562], [4.63, 7.7, 21.697], [9.875, 1.333, 21.988], [1.013, 8.688, 17.696], [7.98, 5.61, 17.925], [5.61, 4.15, 15.512], [6.586, 6.366, 19.896], [8.126, 10.423, 21.506], [3.883, 2.243, 18.622], [6.376, 5.209, 23.462], [6.046, 1.862, 16.317], [3.523, 5.434, 14.938], [8.5, 2.824, 18.433], [1.125, 10.424, 21.501], [8.034, 0.382, 19.232], [9.88, 8.021, 23.511], [1.032, 10.058, 19.385], [4.631, 9.169, 23.086], [1.125, 2.448, 21.694], [0.04, 2.508, 18.366], [2.118, 3.565, 18.607], [5.087, 3.768, 19.052], [1.46, 5.904, 17.763], [6.378, 6.583, 21.989], [4.628, 2.45, 21.696], [9.876, 6.584, 21.987], [6.378, 10.459, 23.464], [2.878, 10.462, 23.454], [9.506, 9.26, 19.088], [2.875, 2.771, 23.509], [6.846, 9.152, 19.264], [4.8, 5.7, 19.275], [3.545, 2.879, 16.614], [9.877, 2.771, 23.513], [9.859, 8.315, 15.021], [2.701, 7.969, 15.706], [4.4, 0.39, 17.96], [10.167, 1.621, 14.52], [8.072, 4.032, 16.17], [9.568, 6.484, 19.867], [9.845, 0.908, 12.93], [10.377, 4.127, 19.571], [1.08, 5.455, 14.717], [8.598, 2.045, 15.14], [2.403, 6.721, 14.5], [2.702, 10.408, 14.918], [1.393, 5.077, 19.518], [7.914, 8.481, 13.156], [2.77, 9.02, 19.428], [10.271, 9.147, 13.051], [7.407, 0.926, 15.787], [8.342, 0.266, 17.173], [3.416, 2.429, 12.215]]}, "structure_after_r2SCAN": {"cell_angstrom": [10.5, 10.5, 29.0], "elements": "Si Si Si O O O O O Si O O O O O O O O O Si O Si O O O Si O O O O O Si O Si O O Si Si O Si Si Si O O O Si O O O Si O O Si O Si Si O O O O O O O O Si O O O Si Si O Si Si Hf O O Hf Hf O Hf O O O O O O Hf O Hf O Hf Hf O O Hf Hf O O O O Hf O O Hf O O O O Hf Hf Hf O Hf O O O O O Hf O O O O O Hf O Hf Hf O Hf O O O Hf O Hf O O O O O Hf O O O O O Al Ca O O O O O Al Ca Al O O Ca Al O Ca", "tags": "101000110010010110110100101010110101100011110110011011010001100101011000122122212221121222221212122211121121112211112121112121221111222221211121111111111111111111", "positions_angstrom": [[5.11, 9.504, 10.748], [5.356, 6.507, 6.104], [5.49, 1.648, 9.469], [4.18, 5.397, 5.942], [1.628, 4.806, 5.871], [1.114, 8.47, 8.038], [4.801, 2.417, 10.65], [4.152, 1.847, 14.161], [8.049, 5.33, 6.315], [6.78, 2.412, 8.768], [0.369, 0.151, 15.118], [6.089, 2.103, 6.251], [2.906, 4.525, 8.167], [6.838, 10.15, 14.563], [0.042, 10.028, 6.239], [8.503, 2.974, 11.636], [5.904, 6.746, 15.257], [6.75, 5.894, 5.51], [2.875, 5.618, 9.347], [5.486, 9.425, 12.327], [1.043, 8.726, 6.445], [5.445, 8.079, 10.032], [2.514, 9.02, 5.886], [9.442, 9.755, 8.572], [0.348, 1.706, 9.758], [4.476, 9.098, 7.79], [3.497, 9.705, 10.59], [7.927, 3.803, 6.824], [2.015, 10.184, 12.718], [8.487, 1.21, 7.02], [9.556, 4.046, 11.008], [2.131, 4.406, 12.485], [0.017, 8.71, 9.195], [10.139, 4.845, 12.306], [3.513, 2.834, 6.23], [0.739, 4.382, 13.404], [8.758, 1.369, 11.726], [0.571, 7.324, 5.785], [4.574, 1.642, 6.603], [4.758, 7.742, 8.624], [4.829, 2.602, 15.397], [9.484, 1.021, 10.313], [5.917, 0.138, 9.955], [0.758, 2.875, 13.907], [0.358, 5.767, 6.224], [0.277, 3.248, 10.24], [1.702, 1.121, 10.491], [5.62, 6.753, 7.686], [9.351, 6.058, 8.75], [1.511, 5.859, 10.262], [8.908, 4.998, 9.889], [4.083, 9.208, 6.209], [3.767, 5.381, 10.743], [2.433, 5.769, 11.636], [9.804, 0.37, 7.443], [9.666, 7.41, 9.573], [4.896, 7.964, 5.484], [0.142, 5.61, 7.845], [4.504, 1.344, 8.208], [7.459, 0.512, 12.088], [4.088, 5.598, 17.055], [0.369, 1.413, 8.147], [4.37, 0.25, 5.785], [4.86, 5.594, 15.564], [9.456, 5.36, 5.489], [0.797, 9.177, 10.575], [3.315, 7.041, 8.79], [2.047, 10.128, 11.123], [6.942, 9.757, 13.002], [8.207, 6.273, 7.636], [3.06, 4.377, 6.543], [7.349, 2.369, 7.232], [9.92, 9.374, 16.484], [9.8, 5.15, 23.225], [6.304, 7.957, 23.281], [4.719, 9.63, 19.174], [1.054, 9.108, 22.85], [9.802, 10.4, 23.226], [8.051, 3.857, 22.854], [0.293, 3.357, 16.418], [1.052, 7.638, 21.459], [1.05, 5.113, 21.267], [2.801, 5.15, 23.221], [2.757, 1.144, 19.688], [2.279, 7.004, 12.659], [2.802, 1.274, 21.751], [9.835, 1.091, 19.675], [8.054, 9.107, 22.854], [6.299, 2.707, 23.282], [6.301, 1.271, 21.756], [1.052, 3.858, 22.849], [8.05, 2.386, 21.468], [6.141, 1.052, 19.605], [2.803, 6.524, 21.751], [8.35, 4.586, 19.251], [4.56, 10.363, 21.268], [4.589, 7.727, 18.308], [2.803, 7.96, 23.276], [4.557, 5.114, 21.269], [4.552, 3.858, 22.852], [2.78, 6.111, 19.59], [0.866, 0.706, 17.64], [8.061, 7.55, 18.638], [8.053, 7.637, 21.465], [8.262, 8.05, 16.735], [8.487, 5.595, 14.592], [8.051, 5.11, 21.271], [2.633, 7.526, 17.652], [7.92, 7.326, 14.817], [1.986, 4.335, 16.386], [4.555, 7.638, 21.463], [9.8, 1.272, 21.754], [0.924, 8.599, 17.55], [7.898, 5.58, 17.676], [5.534, 4.113, 15.269], [6.532, 6.301, 19.667], [8.051, 10.361, 21.272], [3.903, 2.172, 18.422], [6.301, 5.148, 23.228], [6.036, 1.862, 16.16], [3.455, 5.434, 14.742], [8.433, 2.806, 18.198], [1.05, 10.363, 21.267], [7.947, 0.315, 19.031], [9.805, 7.959, 23.277], [0.958, 9.995, 19.172], [4.556, 9.108, 22.852], [1.05, 2.387, 21.46], [-0.036, 2.454, 18.154], [2.103, 3.499, 18.43], [5.101, 3.725, 18.816], [1.394, 5.823, 17.57], [6.303, 6.521, 21.755], [4.553, 2.388, 21.462], [9.801, 6.522, 21.753], [6.302, 10.398, 23.23], [2.803, 10.4, 23.22], [9.411, 9.204, 18.88], [2.8, 2.71, 23.275], [6.758, 9.106, 19.044], [4.746, 5.637, 19.054], [3.527, 2.823, 16.434], [9.802, 2.709, 23.279], [9.874, 8.202, 14.877], [2.645, 7.952, 15.59], [4.287, 0.299, 17.672], [10.157, 1.59, 14.395], [7.966, 3.992, 15.945], [9.472, 6.436, 19.636], [9.852, 0.894, 12.8], [10.309, 4.094, 19.32], [1.008, 5.428, 14.639], [8.574, 2.007, 14.972], [2.3, 6.72, 14.398], [2.71, 10.386, 14.904], [1.344, 4.995, 19.302], [7.927, 8.464, 12.99], [2.702, 8.966, 19.244], [10.324, 9.158, 12.983], [7.388, 0.906, 15.637], [8.318, 0.24, 17.004], [3.325, 2.416, 12.132]]}, "run_times": ["melt and quench of 2 cells with the learned potential PET-MAD, 64 runs (162 atoms): 1,917 to 4,628 s each on 4 vCPUs (AMD EPYC, Intel Xeon).", "r²SCAN relaxation, 128 runs (162 atoms): 103 to 1,247 s each on 16 vCPUs (AMD EPYC, Intel Xeon).", "HSE06 single point, 4 runs (162 atoms): 404 to 486 s each on 16 vCPUs (AMD EPYC)."]}